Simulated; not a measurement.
{"formula": "ZnAlON", "space_group": "Pmc2_1", "property": "Raman spectrum", "method": {"name": "harmonic modes at Γ, from force constants, Born charges and Raman tensors by perturbation theory in r²SCAN, with Placzek's formula for a powder's areas at 532 nm and 300 K, off resonance", "program": "The DFT code, with our own scripts for the modes, their symmetries and their areas", "known_error": "In our tests on 40 insulators, half of 110 measured Raman lines were met within 1.4%, and nine in ten within 7%; the line of largest area was the one that is measured strongest in 8 of 10 crystals (whose spectra we took from memory), and no efficiency was set against a measured one."}, "notes": ["Strongest means of largest area. Widths aren't calculated, and a narrow line may stand taller.", "Only a few kinds of bond are examined in naming a mode's motion, so it may also stretch others.", "The remaining notes are on the crystal's structure and ground state.", "The gap of an oxide of Zn, Cd, In or tetravalent Sn in r²SCAN is often half the real one."], "caution": "Some of these results are doubtful; see the notes after them.", "structure": {"cell": {"a": 3.146, "b": 5.514, "c": 5.084}, "sites": [["Zn", "2a", 0, 0.1504, 0], ["Al", "2b", 0.5, 0.3352, 0.4872], ["O", "2b", 0.5, 0.3609, 0.8456], ["N", "2a", 0, 0.1899, 0.3849]], "relaxed_in": "r²SCAN", "starting_structure": "a calculated one from the Open Quantum Materials Database"}, "values": {"lines_allowed_by_symmetry": 21, "strongest_line_cm-1": 368, "strongest_line_percent_of_area": 23, "strongest_line_efficiency_1e-9_per_cm_per_sr": 31, "total_efficiency_1e-9_per_cm_per_sr": 130, "lines": [{"frequency_cm-1": 106, "symmetry": "A2", "area_percent_of_strongest": 16, "kinetic_energy_and_motion": "Zn 98%"}, {"frequency_cm-1": 138, "symmetry": "A1", "area_percent_of_strongest": 19, "kinetic_energy_and_motion": "Zn 75%"}, {"frequency_cm-1": 174, "symmetry": "B1", "area_percent_of_strongest": 5, "kinetic_energy_and_motion": "Zn 46%, Al 30%"}, {"frequency_cm-1": 177, "symmetry": "B2", "area_percent_of_strongest": 12, "kinetic_energy_and_motion": "Zn 84%"}, {"frequency_cm-1": 190, "symmetry": "A2", "area_percent_of_strongest": 1, "kinetic_energy_and_motion": "Al 67%, N 33%"}, {"frequency_cm-1": 258, "symmetry": "A1", "area_percent_of_strongest": 55, "kinetic_energy_and_motion": "Zn 42%, Al 36%, O 20%"}, {"frequency_cm-1": 312, "symmetry": "B2", "area_percent_of_strongest": "<1", "kinetic_energy_and_motion": "Zn 45%, O 27%, Al 25%"}, {"frequency_cm-1": 329, "symmetry": "A2", "area_percent_of_strongest": 3, "kinetic_energy_and_motion": "O 98%"}, {"frequency_cm-1": 368, "symmetry": "A1", "area_percent_of_strongest": 100, "kinetic_energy_and_motion": "Al 40%, O 25%, Zn 22%"}, {"frequency_cm-1": 374, "symmetry": "B1", "area_percent_of_strongest": 12, "kinetic_energy_and_motion": "O 78%, Al 16%"}, {"frequency_cm-1": 419, "symmetry": "B2", "area_percent_of_strongest": 40, "kinetic_energy_and_motion": "Al 41%, O 32%"}, {"frequency_cm-1": 517, "symmetry": "A1", "area_percent_of_strongest": 18, "kinetic_energy_and_motion": "O 57%, Al 34%; stretches Al–O"}, {"frequency_cm-1": 547, "symmetry": "A1", "area_percent_of_strongest": 44, "kinetic_energy_and_motion": "N 69%, Al 19%"}, {"frequency_cm-1": 561, "symmetry": "B2", "area_percent_of_strongest": 33, "kinetic_energy_and_motion": "Al 50%, N 38%"}, {"frequency_cm-1": 607, "symmetry": "B2", "area_percent_of_strongest": 6, "kinetic_energy_and_motion": "N 48%, O 40%"}, {"frequency_cm-1": 653, "symmetry": "B2", "area_percent_of_strongest": 2, "kinetic_energy_and_motion": "N 42%, Al 39%, O 19%; stretches Al–O and Al–N"}, {"frequency_cm-1": 662, "symmetry": "A1", "area_percent_of_strongest": 3, "kinetic_energy_and_motion": "O 61%, Al 21%, N 18%; stretches Al–O"}, {"frequency_cm-1": 696, "symmetry": "B2", "area_percent_of_strongest": 5, "kinetic_energy_and_motion": "O 55%, N 40%; stretches Al–O"}, {"frequency_cm-1": 702, "symmetry": "A1", "area_percent_of_strongest": 22, "kinetic_energy_and_motion": "N 70%, Al 18%"}, {"frequency_cm-1": 768, "symmetry": "A2", "area_percent_of_strongest": 28, "kinetic_energy_and_motion": "N 67%, Al 33%; stretches Al–N"}, {"frequency_cm-1": 779, "symmetry": "B1", "area_percent_of_strongest": 2, "kinetic_energy_and_motion": "N 69%, Al 31%; stretches Al–N"}], "optical_modes_by_where_symmetry_allows_them": {"Raman": "4A2", "Raman and infrared": "7A1 + 3B1 + 7B2"}, "mean_electronic_permittivity": 4.17}, "ground_state": {"method": "r²SCAN", "program": "dft", "energy_above_hull_meV_per_atom": 0, "magnetic_order": "none"}, "notes_on_the_results": {"notes": ["In the vibration at 368 cm⁻¹, with the largest move of an atom taken as 0.1 Å, the first-order changes of length include −0.01 to +0.02 Å for Al–O (1.82 to 1.83 Å long), +0.03 to +0.11 Å for Zn–N (1.97 Å long) and −0.09 Å for Zn–O (2.11 Å long).", "With a least direct gap of only 2.90 eV in r²SCAN, the Raman strengths are rough, and in our test a gap of 1.2 eV gave ZnO the wrong strongest line. They grow fast as a gap narrows, so any error in the gap shows in them, and a laser of 2.33 eV that is near the real gap, or above it, gives other strengths, by resonance.", "Polar modes are given at their transverse frequencies, with only the Raman area that is scattered within about 15 cm⁻¹ of those. Their longitudinal and oblique waves scatter at other frequencies, up to 904 cm⁻¹, and are left out of the lines, the total and the shares.", "A separate calculation of its harmonic spectrum, by frozen waves, found no imaginary mode at its own wavevectors."]}, "run_times": {"this_property": ["r²SCAN DFPT Γ-point phonons, permittivity and Born charges with their ground state (8 atoms, 168 k-points, further k-points of its own for the field's response): 18 s on 16 vCPUs (AMD EPYC).", "r²SCAN DFPT Raman tensors and χ⁽²⁾ with their ground state (8 atoms, 140 k-points, 270-point k-mesh for the density and further k-points of its own for the field's response): 31 s on 16 vCPUs (AMD EPYC).", "Together these used 13 vCPU-minutes."]}}